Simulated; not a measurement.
{"formula": "Np3Se4", "space_group": "I-43d", "property": "magnetic ground state among collinear orders", "method": {"name": "r²SCAN", "program": "dft", "known_error": "On compounds of Ce, Yb and the actinides in our tests, it told rightly whether a magnet has a net moment or is an antiferromagnet in 29 of 41, and gave moments to 30 of 43 that have no magnetic order."}, "notes": ["The moments are spins alone, and a site's is that within a sphere whose radius is about 0.4 of its atom's shortest bond.", "The values with spin–orbit coupling rest on a further run, with no atom moved and the spins started along c. All the others leave it out. A small change in an actinide's spin doesn't show that the coupling matters little.", "The polarisation is averaged over about 0.1 eV.", "A partly filled 5f shell has several states in r²SCAN, and a calculation can end in one that is up to 0.1 eV per atom above the lowest, with another gap and another ranking of the magnetic orders. In our tests, r²SCAN's volumes for metals with moments on uranium, plutonium or americium ran from 6% too small to 15% too large.", "The moments on neptunium are the spins alone, without the orbital moment, which opposes the spin and is usually as large or larger. The real moments on neptunium, and their order, may be quite different, and in many such metals they vanish.", "r²SCAN can give a metal moments that are too large, or that the real one lacks, and can choose the wrong order."], "caution": "Some of these results are doubtful; see the notes after them.", "structure": {"cell": {"a": 8.887}, "sites": [["Np", "12a", 0.375, 0, 0.25], ["Se", "16c", 0.0747, 0.0747, 0.0747]], "relaxed_in": "r²SCAN", "starting_structure": "a measured one from the Crystallography Open Database"}, "values": {"magnetic_order": "ferromagnetic", "kind_of_order_is_decided_in_this_method": false, "net_moment_μB_per_formula_unit": 13.0, "magnetisation_T": 0.86, "site_moments_μB": {"Np": 3.91, "Se": -0.05}, "spin_polarisation_at_fermi_level_percent": 100, "whole_band_gap_of_the_insulating_spin_eV": 2.61, "with_spin_orbit": {"sizes_of_spin_moments_μB": {"Np": 3.76}, "net_spin_moment_μB_per_formula_unit": 12.61}, "without_it_on_the_same_k_points": {"sizes_of_spin_moments_μB": {"Np": 3.91}, "net_spin_moment_μB_per_formula_unit": 13.0}, "list_of_orders_from_another_structure_or_filling": [{"order": "spins opposed in half of the Np–Np pairs at 4.15 Å, 2/3 at 4.96 Å and half at 6.07 Å", "energy_meV_per_magnetic_atom": -86}, {"order": "spins opposed in 2/3 of the Np–Np pairs at 4.15 Å, half at 4.96 Å and 1/3 at 6.07 Å", "energy_meV_per_magnetic_atom": -81}, {"order": "spins opposed in half of the Np–Np pairs at 4.15 Å, all at 4.96 Å and half at 6.07 Å", "energy_meV_per_magnetic_atom": -80}, {"order": "spins opposed in 1/3 of the Np–Np pairs at 4.15 Å, 1/3 at 4.96 Å and 1/3 at 6.07 Å", "energy_meV_per_magnetic_atom": -61}, {"order": "parallel spins", "energy_meV_per_magnetic_atom": 0}]}, "ground_state": {"method": "r²SCAN", "program": "dft", "energy_above_hull_meV_per_atom": 16}, "notes_on_the_results": {"notes": ["By their coarse meshes of k-points, the list's energies can be several meV off.", "The magnetic order is undecided, since an order that lay near or below parallel spins in rougher runs has no final run on this structure. The values are for the lowest that has one. The pairs that Se bridges at over 140° are Np–Se–Np at 6.08 Å (163°).", "This is the lowest state found from eight collinear starts. The list's distances and energies, per Np, are from rougher runs with fewer k-points, on the structure to which parallel spins first relaxed. With the full k-points, the best other state (spins opposed in 1/3 of the pairs at 4.15 Å, 1/3 at 4.96 Å and 1/3 at 6.07 Å) lies 14.4 meV per Np higher. Relaxing the crystal in its magnetic order failed or led to another order, so its structure is not its own minimum. The list leaves out further states, from −37 up.", "Parallel spins gain 123 meV per Np by a distortion that changes the crystal's symmetry, to which an opposed order led. Much of that gain may come from another filling of the f orbitals, and not from the atoms' moves.", "A distortion to a lower symmetry shifts atoms by up to 0.06 Å, which is averaged out in the structure that is given. Before that averaging, 1/3 of Np has 8 Se at 2.96 to 3.23 Å, 1/3 has 8 Se at 2.96 to 3.22 Å and 1/3 has 8 Se at 2.97 to 3.19 Å.", "Another order, which lay 37 meV per Np below parallel spins in the rougher runs, has no final run on this state's structure. So their lead may be smaller.", "The list is from before parallel spins gained 123 meV per Np, so its differences hold much of that gain, and aren't couplings of the spins.", "It is a half-metal, with its gap in the minority spin. DFT can miss strong correlation in the 5f bands of neptunium, so the real states at the Fermi level may be quite different."]}}